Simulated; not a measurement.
{"formula": "RbKWS4", "space_group": "P2_1/m", "property": "electric field gradients and quadrupole couplings", "method": {"name": "r²SCAN+rVV10", "program": "dft", "known_error": "In our tests on 74 crystals, 83 quadrupole couplings of various elements lay typically 10% from the measured ones, and within 25% four times in five, though small ones can be far off."}, "notes": ["The gradients are for atoms at rest. Vzz is the tensor's principal value of largest size. A coupling is the size of eQVzz/h, for the isotope's tabulated quadrupole moment Q (Stone, IAEA, INDC(NDS)-0833, 2021). A site's number counts its element's sites in the structure's order.", "Spin–orbit coupling is left out, which can move the gradients at and beside W. In our tests it moved some heavy elements' by next to nothing, and Bi's in Bi₂Se₃ by over half.", "We haven't compared a gradient at W with measurement, so the known error doesn't cover it.", "The remaining notes are on the crystal's structure and ground state.", "The gap in r²SCAN+rVV10 is typically 20 to 30% too narrow, by our tests."], "caution": "Some of these results are doubtful; see the notes after them.", "values": {"sites": {"Rb": {"Vzz_1e21_V_per_m2": 1.04, "asymmetry": 0.51, "isotope": "87Rb", "quadrupole_coupling_size_MHz": 3.36, "highest_NQR_line_MHz": 1.75}, "K": {"Vzz_1e21_V_per_m2": -1.32, "asymmetry": 0.96, "Vzz_axis": "towards a neighbouring S", "isotope": "39K", "quadrupole_coupling_size_MHz": 1.92, "highest_NQR_line_MHz": 1.1}, "W": {"Vzz_1e21_V_per_m2": -3.28, "asymmetry": 0.86}, "S1": {"Vzz_1e21_V_per_m2": 1.53, "asymmetry": 0.25, "isotope": "33S", "quadrupole_coupling_size_MHz": 2.57, "highest_NQR_line_MHz": 1.3}, "S2": {"Vzz_1e21_V_per_m2": 1.13, "asymmetry": 0.49, "isotope": "33S", "quadrupole_coupling_size_MHz": 1.9, "highest_NQR_line_MHz": 0.985}, "S3": {"Vzz_1e21_V_per_m2": -0.29, "asymmetry": 0.37, "isotope": "33S", "quadrupole_coupling_size_MHz": 0.479, "highest_NQR_line_MHz": 0.245}}}, "structure": {"cell": {"a": 6.486, "b": 6.897, "c": 9.627, "beta": 111.09}, "sites": [["Rb", "2e", 0.1298, 0.25, 0.392], ["K", "2e", 0.3007, 0.25, 0.9882], ["W", "2e", 0.6687, 0.25, 0.7758], ["S", "2e", 0.8266, 0.25, 0.0211], ["S", "2e", 0.9178, 0.25, 0.6706], ["S", "4f", 0.4574, -0.0053, 0.7055]], "relaxed_in": "r²SCAN+rVV10", "starting_structure": "a calculated one from the Alexandria database"}, "ground_state": {"method": "r²SCAN+rVV10", "program": "dft", "energy_above_hull_meV_per_atom": 1, "magnetic_order": "none"}, "notes_on_the_results": {"notes": ["Where the asymmetry is near 1, Vzz's sign and axis say little."]}, "run_times": {"this_property": ["r²SCAN+rVV10 single point with electric field gradients (14 atoms, 96 k-points): 18 s on 16 vCPUs (Intel Xeon)."]}}